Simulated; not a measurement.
{"formula": "TaPt2", "space_group": "Cmcm", "property": "phonon-limited electrical resistivity", "method": {"name": "Harmonic phonons and their coupling to the electrons by linear response in r²SCAN, without spin–orbit coupling, and then the Boltzmann equation, whose result our own script scales to the converged plasma energy", "program": "dft", "known_error": "In our tests it gave 0.35 to 1.6 times the measured resistivities of 37 compounds, and typically 0.85 times."}, "notes": ["The mesh of phonons stands for a supercell 14 Å wide. The electrons' smearing of 0.4 eV, with which the phonons were calculated, can hide a weak charge-density wave. For the sums over the Fermi surface, the phonons and their coupling were interpolated onto a much denser mesh.", "The resistivity that is given without an axis is the inverse of the conductivity's mean over directions, the mean free path is a mean too, and the plasma energy a root mean square.", "Spin–orbit coupling is left out, which may matter with Ta and Pt.", "In our tests on 20 superconductors, λ in r²SCAN was typically 1.5 times the value inferred from experiment."], "caution": "Some of these results are doubtful; see the notes after them.", "values": {"resistivity_300K_microohm_cm": 23, "resistivity_by_axis_300K_microohm_cm": {"a": 27, "b": 22, "c": 20}, "resistivity_rise_300K_percent_per_K": 0.35, "resistivity_77K_microohm_cm": 4.6, "resistivity_of_8nm_wire_along_best_of_three_axes_300K_microohm_cm": 39, "current_weighted_mean_free_path_300K_nm": 8.1, "drude_lifetime_300K_fs": 11, "electronic_thermal_conductivity_by_wiedemann_franz_300K_W_per_m_K": 32, "plasma_energy_eV": 4.4, "plasma_energy_by_axis_eV": {"a": 3.9, "b": 4.5, "c": 4.7}, "root_mean_square_fermi_speed_1e6_m_per_s": 0.58, "states_of_both_spins_at_fermi_level_per_eV_per_atom": 0.35, "electron_phonon_coupling_lambda": 0.41, "transport_electron_phonon_coupling": 0.38, "phonon_energy_below_which_half_of_the_transport_coupling_lies_meV": 11, "phonon_energy_below_which_half_of_the_resistivity_at_77K_lies_meV": 9.1}, "structure": {"cell": {"a": 8.433, "b": 4.809, "c": 4.769}, "sites": [["Ta", "4c", 0, 0.2323, 0.25], ["Pt", "8g", 0.162, 0.7211, 0.25]], "relaxed_in": "r²SCAN", "starting_structure": "a measured one from the Crystallography Open Database"}, "ground_state": {"method": "r²SCAN", "program": "dft", "energy_above_hull_meV_per_atom": 0, "magnetic_order": "none"}, "notes_on_the_results": {"notes": ["In μΩ cm, the resistivity is 1207 times the transport coupling, λ_tr, over the square of the plasma energy in eV, times 0.98 for how fully 300 K excites the phonons, and times 0.97 for the rest: the current favours the states that scatter least, and the bands change within kT of the Fermi level. The rise with temperature and the value at 77 K are by Ziman's formula, which at 77 K lay 10 to 80% above the full Boltzmann equation in our tests.", "The wire is a square one along c, the best of three directions at right angles, whose walls scatter every electron diffusely. Wires in other directions may differ: in our two tests on cubic metals, they gave up to 7% more in NiAl, and about twice as much in ReO₃.", "The mean free path isn't scaled to the converged plasma energy, and its convergence with the mesh for the Fermi surface wasn't checked. With an eighth of the points on the mesh for the Fermi surface, the resistivity comes out within 1%, and the wire's differs by under 1%. The full mesh's density of states is within 3% of the converged one. The phonons' own mesh wasn't refined. The phonons were calculated directly at none of the wavevectors that would double the primitive cell, so an instability there could be missed."]}, "run_times": {"this_property": ["r²SCAN single point, 2 runs (6 atoms): 4 s (96 k-points) and 12 s (900 k-points) on 4 vCPUs (Intel Xeon).", "r²SCAN relaxation (6 atoms, 448 k-points, 3 steps): 11 s on 4 vCPUs (Intel Xeon).", "r²SCAN DFPT electron–phonon coupling with its ground state, Boltzmann resistivity and Eliashberg equations (6 atoms, 6×6×6 k-mesh, 3×3×3 q-mesh, 18×18×18 fine k- and q-mesh): 15 min on 60 vCPUs (AMD EPYC).", "Together these used 15 vCPU-hours."]}}